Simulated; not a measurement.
{"formula": "Ga8SbAs7", "space_group": "F-43m", "property": "surface energy and band edges", "of": {"face": "(1 1 1)", "terminations": ["half a plane of Ga, with Ga at 0.09 Å beneath it as cut", "half a plane of Ga, with SbAs3 at 2.48 Å beneath it as cut"]}, "method": {"name": "r²SCAN on a slab", "program": "dft"}, "notes": ["The cut leaves half of one plane on each side, and a face that ends in a whole plane can have very different values.", "The cut breaks 10.6 Ga–As (2.47 to 2.48 Å) and 1.8 Ga–Sb (2.57 Å) bonds per nm², for the two new faces together.", "The slab's two sides differ, so its energy and stress are their means, and any pair of numbers is in the order of the terminations.", "The slab is bare and stoichiometric. A learned potential (PET-OMat) chose its cut.", "The values leave out spin–orbit coupling.", "The remaining notes are on the crystal's structure and ground state.", "With spin–orbit coupling a gap in r²SCAN is usually too narrow, so it needn't be nearer the real one than the gap without."], "caution": "Some of these results are doubtful; see the notes after them.", "structure": {"cell": {"a": 11.455}, "sites": [["Ga", "16e", 0.1295, 0.1295, 0.1295], ["Ga", "16e", 0.6247, 0.6247, 0.6247], ["Sb", "4a", 0, 0, 0], ["As", "4b", 0.5, 0.5, 0.5], ["As", "24g", 0.0001, 0.25, 0.25]], "relaxed_in": "r²SCAN", "starting_structure": "an ordered model of a disordered alloy, made by putting other elements into a structure from the Materials Project or the Crystallography Open Database and relaxing it with the learned potential PET-OMat", "slab": {"atoms": 96, "thickness_A": 19.8, "surface_cell": {"a": 8.1, "b": 14.03, "gamma": 90.0}}}, "values": {"mean_surface_energy_J_per_m2": null, "ionisation_energy_eV": null, "electron_affinity_eV": null}, "ground_state": {"method": "r²SCAN", "program": "dft", "energy_above_hull_meV_per_atom": 18, "magnetic_order": "none"}, "notes_on_the_results": {"notes": ["As cut, the slab seems to have an electric field inside, from a polar cut or from charge that passes between its sides, and it wasn't relaxed. Another termination of this face needn't have one. Such a field tilts a slab's levels, and makes its energy depend on its thickness. So its figures are unreliable, and none is given as a value.", "The remaining notes are on the crystal's structure and ground state.", "Without spin–orbit coupling, a narrow gap in r²SCAN of a compound of Sb, Te, Hg or Tl can be too wide as well as too narrow."], "on_the_method": {"known_error": "None applies, since it gives no value."}}, "run_times": {"this_property": ["The learned potential PET-OMat, first guess at the structure, which DFT may not use (16 atoms): 13 s on 4 vCPUs (AMD EPYC).", "The learned potential PET-OMat, screening and relaxations of candidate slabs, 5 runs (at most 128 atoms): from 61 s (1 face) to 2.0 min (7 faces) on 16 vCPUs, summing to 7.2 min.", "r²SCAN single point, 28 runs: from 17 s (48 atoms, 4 k-points, cell with vacuum) to 7.2 min (96 atoms, 28 k-points, cell with vacuum) on 16 vCPUs, summing to 65 min.", "r²SCAN single point, 5 runs: from 36 s (32 atoms, 4 k-points, cell with vacuum) to 80 s (32 atoms, 40 k-points) on 4 vCPUs (AMD EPYC), summing to 4.1 min.", "r²SCAN single point (160 atoms, 16 k-points, cell with vacuum): 13 min on 32 vCPUs (Intel Xeon).", "r²SCAN relaxation in a fixed cell, 4 runs (cell with vacuum): from 50 s (48 atoms, 6 k-points, 5 steps) to 80 s (48 atoms, 9 k-points, 10 steps) on 16 vCPUs, summing to 4.4 min.", "r²SCAN single point with band energies, 2 runs (cell with vacuum): 97 s (48 atoms, 16 k-points, bands at 16 k-points) and 3.2 min (80 atoms, 12 k-points, bands at 14 k-points) on 16 vCPUs (AMD EPYC).", "r²SCAN single point with band energies (16 atoms, 4×4×4 k-mesh, bands at 1 k-point): 11 s on 4 vCPUs (AMD EPYC).", "HSE06 single point (16 atoms, 4×4×4 k-mesh): 40 s on 16 vCPUs (AMD EPYC).", "HSE06 single point, 2 runs (4 k-points, cell with vacuum): 16 min (32 atoms) and 41 min (48 atoms) on 16 vCPUs (AMD EPYC).", "Together these used 44 vCPU-hours.", "These runs were for 9 cuts of its faces together."]}}